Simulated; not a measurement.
{"step": "H in the O vacancy → the vacancy + H on a nearby anion, in a cell of charge +1", "site": "a vacancy of O", "place": "1.0 Å into the amorphous HfO₂ from interface 2, the first interface of SiO₂ with HfO₂", "stack": "La-doped HfO₂/SiO₂ on Si(001)", "series": ["the reactions of one O vacancy (at O231, a vacancy of O) in a stack of La-doped HfO₂/SiO₂ on Si(001), by the reagent", "the step H in the O vacancy → the vacancy + H on a nearby anion, in a cell of charge +1, at the O vacancy of amorphous HfO₂ in a stack of La-doped HfO₂/SiO₂ on Si(001), by its depth at interface 2, the first interface of SiO₂ with HfO₂"], "model": "The clean cell has 287 atoms and is 10.9 × 10.9 Å in the plane. It repeats 16 Å of Si, 6 Å of amorphous SiO₂, 11 Å of amorphous HfO₂ and 6 Å of amorphous SiO₂, with no vacuum. The cell is a periodic stack of 16 Å of Si(001), at its own r²SCAN lattice in the plane, and 11 Å of amorphous HfO₂, of about 9.0 g/cm³, with 6 Å of amorphous SiO₂ between them on each side. Two La atoms (1.7×10¹⁴ cm⁻²) lie at each interface of the SiO₂ with the HfO₂, as a dipole layer. The channel's two faces have 24 Si–O and 4 Si–H bonds, and 2 Si–Si between their own atoms. The film has just enough oxygen to close every shell. The learned potentials NEP89 and PET-MAD melted the film and cooled it over about 160 ps, with restraints that kept the faces' chosen bonds, the layers and a small dipole, and kept it from crystallising. It was chosen from several such quenches for a clean gap and a weak field in the channel, in r²SCAN. r²SCAN made and undid 24 defects in it, to let it settle, and relaxed its atoms and its period. A real interface has many local structures, and this is only one model.", "method": "Plane-wave PAW DFT in our DFT code, with waves that fade out about a cutoff of 510 eV and end at 561, the one k-point (¼, ¼, ¼) and 0.01 eV of Gaussian smearing. A model of springs sketched routes for this step, with its possible partners and the sides from which they meet. A learned potential followed those, and proposed 4 routes. The meta-GGA r²SCAN took a single point at each one's top, and relaxed the ends of the lowest 1, with all atoms free in a fixed lattice. It ran a climbing-image nudged elastic band of five inner images on 1 of them. The screened hybrid HSE06 then relaxed that route's ends and band again. The values in the double range-separated hybrid HISS are single points on HSE06's structures. A charge's periodic images are removed by this study's own solution of Komsa and Pasquarello's model for layered dielectrics. A band edge is the bulk's in the same functional, lined up by the potential in its layer. Every functional's start, top and end were solved with a search for lower electronic states. This is one step at one site of one model, and another mechanism can be lower. The energies have no vibrations, tunnelling or temperature.", "known_errors": "Against 10 measured activation energies of H₂'s reaction with dangling bonds and of the H's loss, with zero-point terms, HSE06 was 0.35 eV off on average (16% of their size). That missed our marks, but beat predicting no change between like cases. The others' mean misses were: HISS 0.36 eV (17%), r²SCAN 0.39 eV (18%). At the Si and Ge of a channel, its barriers counted from H₂ in the gas were on average 0.33 eV too low (21%), and its energies to free an H atom 0.48 eV too high (18%). Some of the measured barriers count from H₂ dissolved in the oxide, which could move that first error by 0.1 eV (6%) either way. Those are all in Si, SiGe, SiC or SiO₂, and no other material's, passivant's or step's energy was checked. In 162 cases drawn at random, a wider search from another seed found a top over 0.1 eV lower in r²SCAN for 11, by up to 1.05 eV (65% of its barrier). In 124 cases, VASP's r²SCAN barrier on the same structures differed by 0.01 eV on average (0.9%).", "notes": ["In HSE06 the program warned that an end may lie above its minimum, which would make the barrier from it too low.", "In HSE06 an atom over 5 Å away moves by over 0.4 Å between the ends, so the energies may include a change in the stack itself.", "In HSE06 the path dips at least 0.12 eV under its start on that side of the top, so the barrier from that dip is higher.", "The two paths differ in whether O150–Hf255, O198–Hf242, O226–Hf243, O278–Hf279, Hf197–O222 and O226–Hf265 change, so some of the functionals' spread may come from that."], "conventions": "The reaction energy is the end's less the start's. Each is this route's own local minimum, with the reactants or the products side by side, and their lowest form can lie well under it. Atoms keep their numbers in the clean stack, but for added ones and the site's own H, which follow those, and z runs across the layers. Each near atom is given in one periodic image, so a bond may cross the cell's edge. An IAO charge is an atom's charge in our DFT code's intrinsic atomic orbitals. This thin cell's gap is wider than the bulk's, so it can hold a carrier on atoms that it would leave in a thick layer.", "bonds_in_HSE06": {"broken": ["Si124–H288", "O150–Hf255", "Hf153–O185", "Hf189–H288", "O198–Hf242", "O226–Hf243", "O278–Hf279"], "formed": ["Si124–Hf189", "O185–H288", "Hf197–O222", "O226–Hf265"]}, "barrier_eV": {"HSE06": 1.3, "HISS": 1.48, "r²SCAN": 1.55}, "reverse_barrier_eV": {"HSE06": 0.66, "HISS": 0.73, "r²SCAN": 0.53}, "reaction_energy_eV": {"HSE06": 0.64, "HISS": 0.74, "r²SCAN": 1.03}, "agreement_of_the_functionals": {"spread_of_the_barrier": "0.25 eV, or 19% of HSE06's barrier", "all_give_the_reaction_energy_one_sign": true}, "paths": {"HSE06": {"distance_along_it_angstrom": [0.0, 0.9, 1.84, 2.63, 3.4, 4.17, 4.91], "uncorrected_energy_eV": [0.0, -0.06, -0.12, 0.12, 1.37, 0.95, 0.73], "lengths_angstrom": {"Si124–Hf189": [3.39, 3.38, 3.38, 3.27, 3.04, 2.88, 2.8], "Si124–H288": [1.48, 1.48, 1.48, 1.48, 1.87, 2.43, 2.89], "O150–Hf255": [2.49, 2.72, 3.04, 3.03, 3.03, 3.02, 2.99], "Hf153–O185": [2.22, 2.21, 2.21, 2.23, 2.4, 2.49, 2.6], "Hf153–H288": [3.14, 3.17, 3.16, 3.06, 2.78, 2.58, 2.48], "O185–H288": [2.35, 2.36, 2.36, 2.0, 1.19, 0.97, 0.98], "Hf189–H288": [2.19, 2.18, 2.18, 2.12, 2.14, 2.56, 2.89], "Hf197–O222": [3.22, 2.89, 2.37, 2.39, 2.4, 2.4, 2.38], "O198–Hf242": [2.65, 2.68, 2.73, 2.79, 2.82, 2.86, 2.96], "O226–Hf243": [2.32, 2.82, 2.81, 2.85, 2.85, 2.85, 2.85], "O226–Hf265": [2.89, 2.27, 2.19, 2.18, 2.18, 2.18, 2.17], "O278–Hf279": [2.39, 2.74, 3.02, 3.04, 3.04, 3.05, 3.07]}}, "r²SCAN": {"distance_along_it_angstrom": [0.0, 0.6, 1.25, 1.96, 2.59, 3.14, 3.7], "uncorrected_energy_eV": [0.0, 0.06, 0.4, 1.57, 1.31, 1.1, 1.06], "lengths_angstrom": {"Si124–Hf189": [3.38, 3.34, 3.19, 2.99, 2.86, 2.8, 2.8], "Si124–H288": [1.48, 1.48, 1.48, 1.9, 2.35, 2.77, 2.88], "Hf153–O185": [2.2, 2.2, 2.23, 2.36, 2.44, 2.52, 2.58], "Hf153–H288": [3.11, 3.06, 2.97, 2.71, 2.56, 2.44, 2.45], "O185–H288": [2.36, 2.25, 1.92, 1.17, 0.98, 0.99, 0.99], "Hf189–H288": [2.18, 2.13, 2.11, 2.13, 2.49, 2.81, 2.89]}}}, "hydrogen's_vibrations_in_r²SCAN": {"moving_atoms_with_all_others_held": ["H288"], "harmonic_modes_per_cm": {"start": [806, 995, 2220], "top": ["839i", 1109, 1557], "end": [885, 1034, 3078]}, "zero_point_energy_to_add_eV": {"barrier": {"H": -0.084, "D": -0.059}, "reverse_barrier": {"H": -0.145, "D": -0.102}, "reaction_energy": {"H": 0.061, "D": 0.043}}}, "rates": {"about": "Estimates as (kT/h) exp(−barrier/kT), with any zero-point term above, and with no entropy or tunnelling. They are for atoms that already lie as at that end, so the supply of a reactant isn't in them. A barrier under 0.15 eV has none, nor has a path with no top between its ends, or an end that is held or that lies over a dip. The isotope ratio is from the harmonic partition functions of the modes above. An error of 0.1 eV is a factor of 18 at 125 °C, and of 6 at 400 °C.", "forward at 125 °C": {"log10_per_second": {"r²SCAN": -5.6}, "rate_over_that_with_D_for_every_moving_H": 2.2}, "forward at 400 °C": {"log10_per_second": {"r²SCAN": 2.2}, "rate_over_that_with_D_for_every_moving_H": 1.7}, "reverse at 125 °C": {"log10_per_second": {"HSE06": 6.4, "HISS": 5.5, "r²SCAN": 8.0}, "spread_in_decades": 2.5, "rate_over_that_with_D_for_every_moving_H": 3.6}, "reverse at 400 °C": {"log10_per_second": {"HSE06": 9.3, "HISS": 8.8, "r²SCAN": 10.3}, "spread_in_decades": 1.5, "rate_over_that_with_D_for_every_moving_H": 2.3}}, "electrons_in_HSE06": {"gap of Si, eV": 1.13, "start": {"iao_charges": {"H288": -0.23, "Si124": 1.62, "Hf189": 1.56, "Hf153": 1.55, "O185": -0.76}}, "top": {"iao_charges": {"H288": 0.17, "Si124": 1.21, "Hf189": 1.51, "Hf153": 1.56, "O185": -0.76}, "localised orbitals over the valence edge of Si": [{"eV": -1.67, "spin": "both", "filling": 1.0, "largest_shares": {"Si124": 0.22, "H288": 0.21, "O185": 0.15, "O263": 0.07}}]}, "end": {"iao_charges": {"H288": 0.39, "Si124": 1.06, "Hf189": 1.44, "Hf153": 1.53, "O185": -0.75}, "localised orbitals over the valence edge of Si": [{"eV": -1.1, "spin": "both", "filling": 1.0, "largest_shares": {"Si124": 0.41, "Hf189": 0.14, "O263": 0.08, "O166": 0.07}}]}}, "ends_in_HSE06": {"start": [{"atom": "H288", "bonds_angstrom": {"Si124": 1.483, "Hf189": 2.194}, "bond_angles_degrees": [133.3]}, {"atom": "Si124", "bonds_angstrom": {"H288": 1.483, "O263": 1.599, "O166": 1.605, "O200": 1.614}, "bond_angles_degrees": [103.5, 105.0, 105.5, 111.8, 115.1, 115.9]}, {"atom": "Hf189", "bonds_angstrom": {"O232": 1.976, "O164": 2.021, "O280": 2.021, "O185": 2.084, "H288": 2.194, "O154": 2.214, "O177": 2.492}}, {"atom": "Hf153", "bonds_angstrom": {"O186": 1.958, "O161": 1.993, "O154": 2.051, "O229": 2.158, "O185": 2.217, "O198": 2.397}}, {"atom": "O185", "bonds_angstrom": {"Hf125": 1.985, "Hf189": 2.084, "Hf153": 2.217}, "bond_angles_degrees": [105.3, 106.9, 142.3]}], "end": [{"atom": "H288", "bonds_angstrom": {"O185": 0.983}}, {"atom": "Si124", "bonds_angstrom": {"O263": 1.655, "O166": 1.666, "O200": 1.703, "Hf189": 2.802}, "bond_angles_degrees": [95.3, 98.2, 105.2, 105.3, 114.1, 135.8]}, {"atom": "Hf189", "bonds_angstrom": {"O232": 1.958, "O164": 1.999, "O280": 2.147, "O185": 2.217, "O154": 2.263, "O177": 2.551, "Si124": 2.802}}, {"atom": "Hf153", "bonds_angstrom": {"O186": 1.979, "O161": 1.993, "O154": 2.011, "O229": 2.112, "O198": 2.175}}, {"atom": "O185", "bonds_angstrom": {"H288": 0.983, "Hf125": 2.1, "Hf189": 2.217}, "bond_angles_degrees": [104.3, 115.1, 124.1]}]}, "near_atoms_in_HSE06_angstrom": {"start": {"H288": [-0.67, 0.98, -0.02], "O185": [-0.19, -1.28, 0.4], "Si124": [0.11, 1.89, -0.9], "Hf189": [-2.02, -0.7, -0.42], "O200": [1.45, 1.19, -1.46], "O186": [1.31, 0.2, 2.08], "O154": [-2.17, -0.37, 1.77], "Hf153": [-0.32, -0.78, 2.55], "Hf125": [0.62, -2.58, -0.87], "O166": [0.67, 3.05, 0.06], "O164": [-1.53, -0.59, -2.37], "O155": [1.6, -1.41, -2.11], "Si213": [2.45, -0.1, -1.77], "O263": [-0.93, 2.37, -2.03], "O207": [3.3, -0.25, -0.39], "O177": [-1.39, -3.02, -1.08], "O123": [2.2, -2.85, 0.33], "O232": [-3.4, 0.69, -0.69], "O280": [-3.27, -2.13, 0.27], "O161": [0.14, -2.67, 2.98], "Hf268": [1.91, 1.26, 3.69], "O229": [0.2, 0.31, 4.34], "Si235": [-2.82, -3.5, -0.54], "O190": [-3.04, 3.27, -0.62], "Si206": [-4.03, 2.0, -0.04], "Si240": [-2.23, -1.07, -3.75], "Hf242": [-3.69, -1.57, 2.45], "O198": [-1.82, -1.39, 4.32], "Hf265": [1.81, -3.71, 3.37], "Hf228": [-0.86, -0.42, 5.89], "O222": [2.57, -2.51, 4.74], "O226": [3.23, 5.08, 4.76], "Hf243": [4.2, 3.12, 5.56], "Hf197": [4.84, -4.42, 5.98], "O278": [5.09, 4.49, 6.67], "O150": [-2.0, 3.41, 8.83], "Hf255": [-3.05, 5.35, 7.68], "Hf279": [4.94, 3.5, 8.84]}, "top, those over 0.1 Å from the start": {"H288": [0.0, 0.0, 0.0], "O185": [-0.07, -1.15, 0.3], "Si124": [0.03, 1.68, -0.82], "Hf189": [-2.02, -0.54, -0.46], "O200": [1.51, 1.32, -1.52], "Hf153": [-0.28, -0.75, 2.66], "Hf125": [0.62, -2.57, -1.04], "O166": [0.52, 2.9, 0.17], "O155": [1.52, -1.29, -2.21], "Si213": [2.42, -0.02, -1.84], "O263": [-0.97, 2.33, -1.94], "O177": [-1.37, -2.97, -0.98], "O123": [2.2, -2.8, 0.13], "O280": [-3.29, -1.99, 0.23], "O161": [0.29, -2.61, 3.07], "O229": [0.28, 0.38, 4.4], "Si235": [-2.85, -3.37, -0.53], "Hf242": [-3.71, -1.47, 2.39], "O198": [-1.7, -1.32, 4.35], "Hf265": [1.91, -3.85, 3.44], "Hf228": [-0.75, -0.42, 5.94], "O222": [2.84, -2.83, 4.97], "O226": [2.89, 5.33, 4.36], "Hf197": [4.69, -4.1, 5.8], "O278": [4.82, 4.8, 6.32], "O150": [-1.91, 3.09, 8.83], "Hf255": [-3.17, 5.51, 7.52], "Hf279": [4.96, 3.43, 9.03]}, "end, those over 0.1 Å from the start": {"H288": [0.78, -0.64, 0.61], "O185": [0.05, -1.21, 0.28], "Si124": [-0.12, 1.7, -0.82], "Hf189": [-1.89, -0.44, -0.45], "O186": [1.27, 0.11, 2.14], "O154": [-2.06, -0.37, 1.8], "Hf153": [-0.37, -0.77, 2.81], "Hf125": [0.62, -2.64, -1.15], "O166": [0.48, 2.93, 0.12], "O155": [1.53, -1.33, -2.29], "Si213": [2.36, -0.03, -1.84], "O207": [3.19, -0.25, -0.45], "O177": [-1.36, -2.89, -0.93], "O123": [2.18, -2.83, 0.05], "O280": [-3.29, -1.91, 0.25], "O161": [0.24, -2.65, 3.11], "O229": [0.28, 0.38, 4.45], "Si235": [-2.86, -3.29, -0.5], "Hf242": [-3.74, -1.49, 2.33], "O198": [-1.69, -1.33, 4.45], "Hf265": [1.88, -3.89, 3.43], "Hf228": [-0.73, -0.42, 6.02], "O222": [2.83, -2.88, 4.97], "O226": [2.86, 5.28, 4.3], "Hf197": [4.7, -4.11, 5.79], "O278": [4.8, 4.79, 6.29], "O150": [-1.9, 3.13, 8.86], "Hf255": [-3.14, 5.49, 7.53], "Hf279": [4.97, 3.41, 9.03]}}, "in_a_second_code_eV": {"about": "r²SCAN single points on the same structures, over the start and uncorrected.", "VASP 6.6.1": {"top": 1.57, "end": 1.06}, "our DFT code": {"top": 1.57, "end": 1.06}}, "run_times": ["r²SCAN relaxation in our DFT code (287 atoms): 182 s on 16 vCPUs (AMD EPYC).", "r²SCAN single point with a search for lower states in our DFT code, 4 runs (287 atoms): 214 to 645 s each on 32 vCPUs (AMD EPYC, AMD EPYC 9755, Intel Xeon).", "searches for saddles and their ends with a learned potential, and not DFT (287 atoms): 65 s on one shared H100.", "r²SCAN single point in our DFT code, 4 runs (287 atoms): 134 to 418 s each on 16 vCPUs (Intel Xeon).", "r²SCAN relaxation of a reaction's end in our DFT code, 2 runs (287 atoms): 248 to 546 s each on 16 vCPUs (AMD EPYC, Intel Xeon).", "r²SCAN elastic band in our DFT code (287 atoms): 1,169 s on 32 vCPUs (Intel Xeon).", "HSE06 relaxation in our DFT code (287 atoms): 473 s on 32 vCPUs (AMD EPYC).", "HSE06 single point with a search for lower states in our DFT code (287 atoms): 79 s on one H200.", "HSE06 relaxation of a reaction's end in our DFT code, 2 runs (287 atoms): 36 to 42 s each on one H100.", "HSE06 elastic band in our DFT code (287 atoms): 168 s on one H100.", "HSE06 single point with a search for lower states in our DFT code, 3 runs (287 atoms): 75 to 85 s each on one H100.", "HISS single point with a search for lower states in our DFT code, 3 runs (287 atoms): 99 to 111 s each on one H100.", "HISS single point with a search for lower states in our DFT code (287 atoms): 97 s on one H200.", "r²SCAN displacements of hydrogen in our DFT code, 3 runs (287 atoms): 365 to 422 s each on 16 vCPUs (AMD EPYC, Intel Xeon)."]}